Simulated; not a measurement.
{"formula": "LaAu6In2", "space_group": "Immm", "property": "relaxed structure and formation energy", "method": {"name": "r²SCAN", "program": "dft", "known_error": "On alloys and other crystals with few anions or none in our tests, it missed measured formation enthalpies by 0.05 eV per atom and volumes by 1.5% on average. Its competing phases and elements may have used any of our builds. Put on one zero, their energies agreed within 0.13 meV per atom in nine of ten, but about one magnetic run in fifty ended in another state."}, "notes": ["A learned potential took the relaxation's first steps, and DFT finished it. No distortion of lower symmetry was looked for, except any that an order of spins or orbitals brings, so the crystal may be unstable against one.", "The values with spin–orbit coupling rest on a further run, with no atom moved. All the others leave it out.", "The hull is built from a list of measured and predicted phases of these elements, in the same method. Most of those were relaxed by a learned potential and then loosely by DFT, which in a few left the potential's cell as it was.", "In our tests the cohesive energies of 22 transition metals missed by 0.4 eV per atom on average, and a compound carries its elements' errors in proportion.", "The states at the Fermi level are averaged over about 0.1 eV.", "A label such as Au1 counts that element's sites, in the structure's order.", "The formation energy is relative to double hcp La, fcc Au and tetragonal In.", "Our list of phases has no other structure of this formula, so none was compared."], "values": {"formation_energy_eV_per_atom": -0.398, "energy_above_hull_meV_per_atom": 109, "cohesive_energy_eV_per_atom": 3.65, "band_gap_eV": 0.0, "states_at_fermi_level_per_eV_per_atom": 0.33, "unenhanced_sommerfeld_coefficient_mJ_per_K2_per_mol_of_atoms": 0.78, "density_g_per_cm3": 12.94, "volume_Å3_per_atom": 22.11, "magnetic_order": "none", "formation_energy_with_spin_orbit_eV_per_atom": -0.403, "band_gap_with_spin_orbit_eV": 0.0, "states_at_fermi_level_with_spin_orbit_per_eV_per_atom": 0.34, "dimensions_of_bonding": 3, "is_polar": false, "nearest_neighbours_Å": {"Au–Au": 2.7, "Au–In": 2.79, "La–Au": 3.16}, "neighbours": {"La": "12 Au (4 at 3.16 and 8 at 3.38 Å) and 2 La at 3.75 Å", "Au1": "3 Au (2 at 2.70 and 1 at 2.74 Å), 4 In at 3.00 Å and 2 La at 3.16 Å", "Au2": "4 Au (1 at 2.70, 1 at 2.78 and 2 at 2.89 Å), 3 In (1 at 2.79 and 2 at 3.20 Å) and 2 La at 3.38 Å", "In": "10 Au (2 at 2.79, 4 at 3.00 and 4 at 3.20 Å)"}, "shortest_distances_of_other_pairs_Å": {"In–In": 3.75}, "lowest_mixture_of_other_formulas": [{"formula": "LaAu5In", "space_group": "P4/nmm", "share_of_atoms": 0.778, "formation_energy_eV_per_atom": -0.573, "structure_is_by_analogy": true}, {"formula": "AuIn", "space_group": "Cmcm", "share_of_atoms": 0.222, "formation_energy_eV_per_atom": -0.28, "structure_is_from": "our own calculations"}], "energy_above_that_mixture_meV_per_atom": 109}, "structure": {"cell": {"a": 3.755, "b": 7.833, "c": 13.531}, "sites": [["La", "2a", 0, 0, 0], ["Au", "4h", 0, 0.175, 0.5], ["Au", "8l", 0, 0.3227, 0.3195], ["In", "4j", 0.5, 0, 0.3597]], "relaxed_in": "r²SCAN", "before_relaxation": {"source": "a calculated one from the Alexandria database", "space_group": "Immm", "cell": {"a": 3.687, "b": 8.102, "c": 13.61}, "sites": [["La", "2a", 0, 0, 0], ["Au", "4h", 0, 0.1733, 0.5], ["Au", "8l", 0, 0.3265, 0.321], ["In", "4j", 0.5, 0, 0.3585]]}}, "notes_on_the_results": {"notes": ["No lower state came from starting with parallel spins."]}, "run_times": {"relaxation_and_ground_state": ["The learned potential PET-MAD, first guess at the structure, which DFT may not use (9 atoms): 18 s on 4 vCPUs (AMD EPYC).", "r²SCAN single point, 5 runs (9 atoms): from 7 s (48 k-points, spin-polarised) to 37 s (540 k-points) on 4 vCPUs, summing to 72 s.", "r²SCAN relaxation (9 atoms, 225 k-points, 7 steps): 9 s on 16 vCPUs (AMD EPYC).", "r²SCAN single point with band energies (9 atoms, 225 k-points, bands at 193 k-points): 11 s on 16 vCPUs (AMD EPYC).", "r²SCAN single point with density of states (9 atoms, 135 k-points, 1,080-point k-mesh for the density of states): 17 s on 16 vCPUs (Intel Xeon).", "r²SCAN+SOC single point with density of states (9 atoms, 135 k-points, 1,080-point k-mesh for the density of states): 92 s on 16 vCPUs (AMD EPYC).", "Together these used 40 vCPU-minutes."]}}